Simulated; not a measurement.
{"formula": "SrMnAl11", "space_group": "C2/m", "property": "magnetic ground state among collinear orders", "method": {"name": "r²SCAN", "program": "dft", "known_error": "On metals of V to Ni other than oxides and halides in our tests, it told rightly whether a magnet has a net moment or is an antiferromagnet in 82 of 96, made strong magnets' net moments 14% too large on average, and gave moments to 13 of 22 that have no magnetic order. Its competing phases and elements may have used any of our builds. Put on one zero, their energies agreed within 0.13 meV per atom in nine of ten, but about one magnetic run in fifty ended in another state."}, "notes": ["The moments are spins alone, and a site's is that within a sphere whose radius is about 0.4 of its atom's shortest bond.", "A label such as Al1 counts that element's sites, in the structure's order.", "Plain r²SCAN's moments in the antiferromagnetic metals that we tested were about right where the measured ones are large, but 1 to 2 μB too high where those are about 2 μB or less. Plain r²SCAN also gives moments, small or large, to many metals that have no magnetic order."], "caution": "Some of these results are doubtful; see the notes after them.", "structure": {"cell": {"a": 5.235, "b": 12.893, "c": 7.193, "beta": 110.56}, "sites": [["Sr", "2a", 0, 0, 0], ["Mn", "2d", 0, 0.5, 0.5], ["Al", "2c", 0, 0, 0.5], ["Al", "4e", 0.25, 0.25, 0], ["Al", "8j", 0.1108, 0.3873, 0.2361], ["Al", "8j", 0.1884, 0.1746, 0.3606]], "relaxed_in": "r²SCAN", "starting_structure": "a calculated one from the Alexandria database"}, "values": {"magnetic_order": "antiferromagnetic", "kind_of_order_is_decided_in_this_method": true, "net_moment_μB_per_formula_unit": 0.0, "site_moments_μB": {"Mn": [2.84, -2.84], "Al1": [0.05, -0.05]}, "list_of_orders": [{"order": "the ground state's order (spins opposed in none of the Mn–Mn pairs at 5.21 Å, all at 6.96 Å and none at 7.19 Å)", "energy_meV_per_magnetic_atom": -26}, {"order": "spins opposed in none of the Mn–Mn pairs at 5.21 Å, all at 6.96 Å and all at 7.19 Å", "energy_meV_per_magnetic_atom": -5.3}, {"order": "parallel spins", "energy_meV_per_magnetic_atom": 0}, {"order": "spins opposed in none of the Mn–Mn pairs at 5.21 Å, none at 6.96 Å and all at 7.19 Å", "energy_meV_per_magnetic_atom": 16.2}, {"order": "spins opposed in all of the Mn–Mn pairs at 5.21 Å, half at 6.96 Å and all at 7.19 Å", "energy_meV_per_magnetic_atom": 28}]}, "ground_state": {"method": "r²SCAN", "program": "dft", "energy_above_hull_meV_per_atom": 41}, "notes_on_the_results": {"notes": ["By their coarse meshes of k-points, the list's energies can be several meV off.", "Spins are parallel out to 5.24 Å, and opposed in all of the Mn–Mn pairs at 6.96 Å and in none at 7.19 Å. The spins form alternating (010) layers, 6.4 Å apart.", "This is the lowest state found from seven collinear starts. The list's distances and energies, per Mn, are from rougher runs with fewer k-points, on the structure relaxed from parallel spins. With the two compared states relaxed and with the full k-points, this state lies 26 meV per Mn below parallel spins. The list leaves out further states, from +58 up."]}}